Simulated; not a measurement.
{"formula": "C6H9F6NdO9", "space_group": "P-1", "property": "electric field gradients and quadrupole couplings", "method": {"name": "r²SCAN+rVV10", "program": "our DFT code", "known_error": "In our tests on 74 crystals, 83 quadrupole couplings of various elements lay typically 10% from the measured ones, and within 25% four times in five, though small ones can be far off."}, "notes": ["The gradients are for atoms at rest. Vzz is the tensor's principal value of largest size. A coupling is the size of eQVzz/h, for the isotope's tabulated quadrupole moment Q (Stone, IAEA, INDC(NDS)-0833, 2021). A site's number counts its element's sites in the structure's order.", "Our tests had no ²H. Where water or a CH₃, NH₃ or NH₄ group turns, a measured coupling is an average, and can be far smaller.", "Any hyperfine field from the 4f moments of Nd is left out.", "The remaining notes are on the crystal's structure and ground state.", "Nd is calculated as trivalent, with its 4f electrons held in the core, so their moment and levels are left out. Its PAW file is pslibrary's, regenerated with an added f projector that was set by agreement with VASP.", "The gap in r²SCAN+rVV10 is usually too narrow, but the 4f levels that are left out, above all Pr's and Tb's, can really lie inside a wide gap, and make the real one narrower still."], "caution": "Some of these results are doubtful; see the notes after them.", "structure": {"cell": {"a": 8.286, "b": 9.267, "c": 9.291, "alpha": 66.4, "beta": 79.78, "gamma": 77.2}, "sites": [["Nd", "2i", 0.0251, 0.2421, 0.4548], ["H", "2i", 0.0648, 0.5119, 0.1396], ["H", "2i", 0.12, 0.5026, 0.8479], ["H", "2i", 0.2067, 0.1788, 0.7401], ["H", "2i", 0.0867, 0.3384, 0.7297], ["H", "2i", 0.2675, 0.382, 0.0553], ["H", "2i", 0.3125, 0.5542, 0.9606], ["H", "2i", 0.377, 0.9162, 0.1346], ["H", "2i", 0.4398, 0.5442, 0.666], ["H", "2i", 0.4409, 0.1626, 0.3631], ["C", "2i", 0.175, 0.0657, 0.2248], ["C", "2i", 0.2677, 0.0065, 0.0949], ["C", "2i", 0.287, 0.5073, 0.3883], ["C", "2i", 0.288, 0.887, 0.64], ["C", "2i", 0.4487, 0.8456, 0.7186], ["C", "2i", 0.4573, 0.5563, 0.3125], ["O", "2i", 0.0358, 0.5018, 0.7849], ["O", "2i", 0.1086, 0.2485, 0.6943], ["O", "2i", 0.0962, 0.9718, 0.3381], ["O", "2i", 0.1857, 0.2027, 0.2131], ["O", "2i", 0.193, 0.586, 0.4613], ["O", "2i", 0.2113, 0.7765, 0.6638], ["O", "2i", 0.2234, 0.4926, 0.9937], ["O", "2i", 0.2556, 0.0315, 0.5534], ["O", "2i", 0.258, 0.3924, 0.3646], ["F", "2i", 0.1642, 0.9447, 0.0457], ["F", "2i", 0.318, 0.1328, 0.9676], ["F", "2i", 0.4561, 0.7039, 0.846], ["F", "2i", 0.4471, 0.631, 0.1531], ["F", "2i", 0.4532, 0.9608, 0.774], ["F", "2i", 0.4923, 0.6653, 0.362]], "relaxed_in": "r²SCAN+rVV10", "starting_structure": "a measured one from the Crystallography Open Database"}, "values": {"sites": {"Nd": {"Vzz_1e21_V_per_m2": null}, "H1": {"Vzz_1e21_V_per_m2": 3.21, "asymmetry": 0.1, "isotope": "2H", "quadrupole_coupling_size_MHz": 0.222, "highest_NQR_line_MHz": 0.172}, "H2": {"Vzz_1e21_V_per_m2": 3.02, "asymmetry": 0.11, "isotope": "2H", "quadrupole_coupling_size_MHz": 0.209, "highest_NQR_line_MHz": 0.163}, "H3": {"Vzz_1e21_V_per_m2": 4.31, "asymmetry": 0.12, "isotope": "2H", "quadrupole_coupling_size_MHz": 0.298, "highest_NQR_line_MHz": 0.232}, "H4": {"Vzz_1e21_V_per_m2": 3.25, "asymmetry": 0.16, "isotope": "2H", "quadrupole_coupling_size_MHz": 0.225, "highest_NQR_line_MHz": 0.178}, "H5": {"Vzz_1e21_V_per_m2": 3.72, "asymmetry": 0.09, "isotope": "2H", "quadrupole_coupling_size_MHz": 0.257, "highest_NQR_line_MHz": 0.199}, "H6": {"Vzz_1e21_V_per_m2": 4.17, "asymmetry": 0.1, "isotope": "2H", "quadrupole_coupling_size_MHz": 0.288, "highest_NQR_line_MHz": 0.223}, "H7": {"Vzz_1e21_V_per_m2": 2.55, "asymmetry": 0.04, "isotope": "2H", "quadrupole_coupling_size_MHz": 0.176, "highest_NQR_line_MHz": 0.134}, "H8": {"Vzz_1e21_V_per_m2": 2.5, "asymmetry": 0.04, "isotope": "2H", "quadrupole_coupling_size_MHz": 0.172, "highest_NQR_line_MHz": 0.131}, "H9": {"Vzz_1e21_V_per_m2": 2.5, "asymmetry": 0.03, "isotope": "2H", "quadrupole_coupling_size_MHz": 0.173, "highest_NQR_line_MHz": 0.131}, "C1": {"Vzz_1e21_V_per_m2": 3.74, "asymmetry": 0.32}, "C2": {"Vzz_1e21_V_per_m2": -5.45, "asymmetry": 0.69}, "C3": {"Vzz_1e21_V_per_m2": 3.63, "asymmetry": 0.28}, "C4": {"Vzz_1e21_V_per_m2": 3.67, "asymmetry": 0.28}, "C5": {"Vzz_1e21_V_per_m2": -6.13, "asymmetry": 0.65}, "C6": {"Vzz_1e21_V_per_m2": -5.57, "asymmetry": 0.7}, "O1": {"Vzz_1e21_V_per_m2": -11.2, "asymmetry": 0.86, "Vzz_axis": "at 88° to the line to its nearest atom, an H", "isotope": "17O", "quadrupole_coupling_size_MHz": 6.95, "highest_NQR_line_MHz": 1.88}, "O2": {"Vzz_1e21_V_per_m2": -15.1, "asymmetry": 0.73, "Vzz_axis": "at 88° to the line to its nearest atom, an H", "isotope": "17O", "quadrupole_coupling_size_MHz": 9.34, "highest_NQR_line_MHz": 2.58}, "O3": {"Vzz_1e21_V_per_m2": -12.0, "asymmetry": 0.71, "Vzz_axis": "at 88° to its shortest bond (to C)", "isotope": "17O", "quadrupole_coupling_size_MHz": 7.42, "highest_NQR_line_MHz": 2.06}, "O4": {"Vzz_1e21_V_per_m2": -11.6, "asymmetry": 0.56, "Vzz_axis": "at 87° to its shortest bond (to C)", "isotope": "17O", "quadrupole_coupling_size_MHz": 7.18, "highest_NQR_line_MHz": 2.04}, "O5": {"Vzz_1e21_V_per_m2": -13.0, "asymmetry": 0.57, "Vzz_axis": "at 88° to its shortest bond (to C)", "isotope": "17O", "quadrupole_coupling_size_MHz": 8.02, "highest_NQR_line_MHz": 2.28}, "O6": {"Vzz_1e21_V_per_m2": -12.8, "asymmetry": 0.51, "Vzz_axis": "at 87° to its shortest bond (to C)", "isotope": "17O", "quadrupole_coupling_size_MHz": 7.93, "highest_NQR_line_MHz": 2.28}, "O7": {"Vzz_1e21_V_per_m2": -13.2, "asymmetry": 0.88, "Vzz_axis": "at 89° to the line to its nearest atom, an H", "isotope": "17O", "quadrupole_coupling_size_MHz": 8.17, "highest_NQR_line_MHz": 2.2}, "O8": {"Vzz_1e21_V_per_m2": -13.0, "asymmetry": 0.58, "Vzz_axis": "at 88° to its shortest bond (to C)", "isotope": "17O", "quadrupole_coupling_size_MHz": 8.06, "highest_NQR_line_MHz": 2.29}, "O9": {"Vzz_1e21_V_per_m2": -12.5, "asymmetry": 0.56, "Vzz_axis": "at 87° to its shortest bond (to C)", "isotope": "17O", "quadrupole_coupling_size_MHz": 7.72, "highest_NQR_line_MHz": 2.2}, "F1": {"Vzz_1e21_V_per_m2": 28.4, "asymmetry": 0.13}, "F2": {"Vzz_1e21_V_per_m2": 27.5, "asymmetry": 0.11}, "F3": {"Vzz_1e21_V_per_m2": 27.3, "asymmetry": 0.09}, "F4": {"Vzz_1e21_V_per_m2": 27.7, "asymmetry": 0.11}, "F5": {"Vzz_1e21_V_per_m2": 27.9, "asymmetry": 0.1}, "F6": {"Vzz_1e21_V_per_m2": 27.1, "asymmetry": 0.14}}}, "ground_state": {"method": "r²SCAN+rVV10", "program": "our DFT code", "energy_above_hull_meV_per_atom": 231, "magnetic_order_without_4f_moments": "none"}, "notes_on_the_results": {"notes": ["In 10²¹ V/m², Vzz comes out as +7.69 (asymmetry 0.19) at Nd. That isn't given as a value, since the 4f electrons are frozen as a round shell, which leaves out their own gradient.", "By Löwdin's projections, O2's p orbital along the axis of Vzz holds 1.95 electrons, and the two across it 1.56 each on average; O7's p orbital along the axis of Vzz holds 1.90 electrons, and the two across it 1.57 each on average; O8's p orbital along the axis of Vzz holds 1.82 electrons, and the two across it 1.51 each on average. These counts move charge from anions to cations, so they compare only between sites with like neighbours, and to about 0.03 electron. In our tests such counts followed large changes of a gradient, but not always those of about 10%.", "Where the asymmetry is near 1, Vzz's sign and axis say little.", "The remaining notes are on the crystal's structure and ground state.", "Its volume ends 8% smaller than in the measured structure from which it began. The calculation leaves out thermal and zero-point expansion."]}, "run_times": {"this_property": ["Our DFT code, r²SCAN+rVV10 single point with electric field gradients (62 atoms, 64 k-points): 52 s on 16 vCPUs (AMD EPYC).", "Our DFT code, r²SCAN+rVV10 single point (62 atoms, 64 k-points): 76 s on 16 vCPUs (AMD EPYC).", "Together these used 34 vCPU-minutes."]}}